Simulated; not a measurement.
{"formula": "YPd2Ga5", "space_group": "Immm", "property": "orbital make-up of the electronic states", "method": {"name": "r²SCAN, with Löwdin's projections of the states", "program": "our DFT code", "known_error": "In our tests on 61 crystals, our DFT code and VASP agreed within 0.05 eV on a centre and 1 point on a share nine times in ten, but another choice of orbitals often changes a share by 10 to 60% of itself, and typically moves a centre by 0.1 eV, or by 0.3 for an early metal's d and 0.7 for a metal's p."}, "notes": ["Our DFT code projects the states on free atoms' orbitals, made orthogonal by Löwdin's method, and our own script averages over energy, so counts and shares are approximate.", "A shell's centre is the mean energy of the middle 80% of its filled states, over all its element's atoms, and its marks are the means around their 10% and 90% points. Its count includes its share of the bonds, so a formally empty shell has one too.", "Energies are from the Fermi level, and states are counted down to −12 eV, or −17 for Y 4d, Ga 4s and Ga 4p. A shell may have gaps between its marks, so its centre is a mean and needn't be a level. Weight in a distant band can pull a mark far out, and the centre too.", "Densities of states are of both spins, and are converged to about 5%, except beside narrow peaks and in dips. Those at the Fermi level are averaged over about 0.1 eV, so beside a steep edge they take in its tail.", "The rest of the states lies in shells that aren't named, such as most elements' outer s, or in no orbital, as between the atoms. Most metals' empty p shells aren't projected on, so their neighbours' counts and shares take in part of that weight.", "The d shell of Y is wide enough to take in part of the neighbours' states, so its weight in the filled states and at the Fermi level can be too high."], "structure": {"cell": {"a": 3.966, "b": 7.23, "c": 9.831}, "sites": [["Y", "2a", 0, 0, 0], ["Pd", "4j", 0.5, 0, 0.2497], ["Ga", "2d", 0.5, 0, 0.5], ["Ga", "8l", 0, 0.1914, 0.3591]], "relaxed_in": "r²SCAN", "starting_structure": "a calculated one from the Alexandria database"}, "values": {"filled_shells": {"Y 4d": {"electrons_per_atom": 1.9, "centre_eV": -2.64, "lower_mark_eV": -6.8, "upper_mark_eV": -0.5}, "Pd 4d": {"electrons_per_atom": 9.2, "centre_eV": -4.12, "lower_mark_eV": -5.7, "upper_mark_eV": -2.4}, "Ga 4s": {"electrons_per_atom": 1.0, "centre_eV": -6.9, "lower_mark_eV": -10.5, "upper_mark_eV": -2.1}, "Ga 4p": {"electrons_per_atom": 2.1, "centre_eV": -3.99, "lower_mark_eV": -8.8, "upper_mark_eV": -0.9}}, "states_at_the_fermi_level_per_eV_per_atom": 0.28, "mean_states_per_eV_per_atom_in_ranges_from_the_fermi_level": {"−1.5 to 0 eV": 0.34, "−0.3 to 0 eV": 0.26, "0 to 0.3 eV": 0.3, "0 to 1.5 eV": 0.32}, "shares_at_the_fermi_level_percent": {"Ga 4p": 47, "Y 4d": 19, "Pd 4d": 15, "Ga 4s": 13, "the rest": 6}, "states_at_the_fermi_level_per_eV_per_atom_of_its_element": {"Y 4d": 0.44, "Pd 4d": 0.17, "Ga 4s": 0.059, "Ga 4p": 0.21}}, "ground_state": {"method": "r²SCAN", "program": "our DFT code", "energy_above_hull_meV_per_atom": 67, "magnetic_order": "none"}, "notes_on_the_results": {"notes": ["Within 1.5 eV of the Fermi level the density of states, per eV and atom and averaged over about 0.1 eV, is highest (0.53) at the upper end of that range. Within 1.5 eV of the Fermi level it is lowest (0.26) at −0.40 eV."]}, "run_times": {"this_property": ["Our DFT code, r²SCAN single point with density of states (8 atoms, 10×10×10 k-mesh, 19×19×19 k-mesh for the density of states): 81 s on 16 vCPUs (Intel Xeon)."]}}